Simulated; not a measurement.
{"material": "amorphous Ge₁₃Se₅₃S₂₆Te₈", "nominal_atomic_percent": {"Ge": 13.0, "S": 26.0, "Se": 53.0, "Te": 8.0}, "how_its_cells_were_made": "A learned potential (a NEP) cooled 6 melts of about 100 atoms (starting temperature 1200 K) at 0.7 K/ps, under 0.3 GPa, and another, PET-MAD, annealed them. VASP, in r²SCAN+rVV10 without spin, then relaxed each glass's atoms and volume at 0 K. The melts were cooled under a load, which was chosen to bring six trial glasses near their measured densities. So fast a quench leaves more disorder than a real glass has, and the composition may really crystallise or unmix.", "cell": "Number 5 of 6. One cell's values scatter about the glass's.", "atoms_in_the_cell": {"Ge": 13, "S": 26, "Se": 53, "Te": 8}, "structure": {"method": "A learned potential's quench, last relaxed in r²SCAN+rVV10 by our DFT code.", "cubic_cell_side_angstrom": 14.553, "positions_angstrom": {"Ge": [[9.48, 11.91, 1.82], [11.56, 12.8, 13.8], [4.6, 4.87, 13.04], [10.0, 13.18, 8.13], [10.63, 3.9, 1.46], [5.06, 7.86, 11.24], [10.43, 10.26, 9.7], [2.06, 2.99, 0.06], [7.42, 4.23, 6.89], [7.97, 8.67, 11.09], [2.56, 1.77, 2.68], [13.89, 4.69, 9.35], [8.43, 3.88, 3.52]], "S": [[9.42, 12.34, 14.2], [9.34, 0.67, 8.73], [3.32, 6.55, 4.04], [8.2, 6.25, 6.38], [0.27, 4.15, 13.9], [3.45, 0.3, 9.89], [2.86, 3.87, 1.93], [11.53, 14.51, 12.35], [5.32, 13.98, 13.19], [8.37, 13.62, 2.72], [6.65, 8.2, 12.82], [3.32, 8.56, 7.9], [12.01, 2.24, 10.1], [4.86, 9.91, 0.84], [3.34, 6.3, 14.23], [1.16, 4.86, 6.43], [6.38, 11.14, 0.29], [9.01, 2.42, 1.91], [11.53, 12.17, 9.48], [12.49, 2.38, 3.9], [1.51, 0.97, 0.85], [13.72, 7.47, 1.12], [1.12, 12.36, 3.04], [9.09, 10.53, 11.47], [10.34, 1.33, 13.32], [10.45, 4.68, 13.9]], "Se": [[0.43, 7.91, 5.6], [14.12, 9.59, 1.49], [14.22, 10.1, 5.23], [6.88, 0.56, 14.19], [7.95, 11.96, 8.23], [13.83, 0.68, 4.09], [11.53, 8.21, 10.28], [4.2, 8.57, 4.24], [6.75, 4.55, 13.98], [12.6, 13.54, 1.23], [4.97, 8.58, 6.46], [9.48, 7.03, 10.17], [6.12, 2.45, 9.74], [12.77, 7.31, 13.66], [4.88, 11.79, 3.59], [11.36, 7.67, 6.73], [8.04, 3.74, 9.16], [11.72, 4.45, 10.25], [9.09, 9.93, 7.75], [1.48, 11.66, 5.1], [0.21, 13.35, 10.52], [4.86, 5.56, 10.76], [0.4, 6.83, 9.18], [2.98, 8.89, 11.68], [5.45, 1.79, 7.6], [9.67, 9.89, 4.41], [10.16, 5.48, 3.15], [1.36, 1.58, 4.72], [0.93, 3.33, 10.51], [8.53, 2.62, 5.54], [13.78, 3.89, 7.07], [5.98, 11.87, 12.79], [1.64, 9.7, 0.35], [10.53, 6.86, 14.16], [3.58, 2.71, 12.83], [4.82, 1.11, 3.04], [11.28, 1.59, 8.14], [8.64, 9.73, 2.3], [11.73, 11.84, 2.64], [11.58, 8.42, 4.49], [12.83, 3.07, 1.78], [10.36, 5.59, 6.7], [2.09, 14.38, 11.52], [5.0, 13.27, 9.68], [12.54, 10.9, 12.73], [5.06, 3.92, 6.67], [4.33, 12.18, 7.7], [1.22, 6.99, 3.56], [6.24, 4.78, 3.25], [14.23, 2.66, 12.37], [2.14, 5.42, 8.31], [6.24, 8.91, 9.49], [8.32, 1.37, 12.44]], "Te": [[1.76, 6.78, 12.45], [3.08, 11.61, 1.59], [6.7, 6.27, 1.27], [0.39, 11.58, 12.48], [8.19, 12.95, 5.02], [10.9, 13.14, 5.73], [2.31, 10.78, 8.2], [4.4, 13.9, 4.83]]}}, "density": {"method": "The volume that VASP's r²SCAN+rVV10 gave after the learned potential's quench.", "known_error": "It was about 4% under the measured density in 32 chalcogenide glasses and films.", "g_per_cm3": 3.76}, "thermal_conductivity": {"method": "Calculated by the harmonic theory of Allen and Feldman, in r²SCAN+rVV10 without spin, by our plane-wave PAW DFT code. That relaxed the cell's atoms again at its volume, to 0.003 eV/Å, and found its force constants by perturbation theory, at 300 eV and Γ. They were interpolated to 4×4×4 wavevectors, with the long-ranged forces of the Born charges. A mode's diffusivity sums its couplings to the others by the heat flux, and we gave that sum's delta function a Gaussian's standard deviation of 0.43 meV, which is four spacings of the lower half of the modes. The modes have Bose–Einstein statistics, and the structure is frozen at every temperature. Anharmonicity, the long free paths of sound waves, any electrons' heat and a film's interfaces are left out.", "known_error": "It usually reads low, and it failed its check on changes. For about 35 chalcogenide glasses and films at room temperature, it gave a median of about 0.75 of the measured value, and 0.6 to 1.15 for eight in ten. Most bulk selenides read about 0.7, as did Ge₂Sb₂Te₅, the best-measured film, while one laboratory's films and two Te-rich glasses mostly read high. It followed the changes among bulk Ge–Ga–Se glasses, but among like tellurides it did worse than assuming none. Other temperatures are unchecked, and many such glasses soften or crystallise below 600 K.", "at_300_k_w_per_m_k": 0.113, "along_x_y_and_z_at_300_k_w_per_m_k": [0.109, 0.105, 0.123], "by_temperature_w_per_m_k": {"100 K": 0.104, "150 K": 0.109, "200 K": 0.111, "250 K": 0.112, "300 K": 0.113, "400 K": 0.113, "500 K": 0.113, "600 K": 0.114}}, "dielectric_response": {"method": "Perturbation theory in r²SCAN+rVV10 by our DFT code, on one shifted k-point, with the ions' part from the harmonic modes at Γ. One soft mode can dominate that part in a cell.", "known_error": "These weren't checked against measurements, and defect levels in a quenched cell's gap can inflate them. In 99 chalcogenide cells the electronic constant was a median 6% above that of a method in VASP, and the static one 9%.", "electronic_dielectric_constant": 6.17, "static_dielectric_constant": 7.55, "mean_born_charges_e": {"Ge": 2.37, "S": -0.79, "Se": -0.31, "Te": 0.8}}, "run_times": ["r²SCAN+rVV10 relaxation, perturbation theory with a field and Allen–Feldman sums in our DFT code (100 atoms): 1,162 s on 16 vCPUs (AMD EPYC)."]}